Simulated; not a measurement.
{"formula": "UOs2", "space_group": "Fd-3m", "property": "Bader charges", "method": {"name": "r²SCAN, with Bader's analysis of the density", "program": "our DFT code", "known_error": "In our tests on over 100 crystals, our DFT code's and VASP's mean charges of an element differed by 0.01 e in the median, and by about 0.3 e at most, in perchlorates, where our DFT code's match a calculation with all the electrons."}, "notes": ["A Bader charge is not an oxidation state: in a salt it's usually smaller, and in an alloy it also counts how the atoms share the space.", "Our own script averages the atoms' charges, and gives any maximum of the density on a bond between two like atoms of a non-metal or metalloid to those atoms.", "Electrons between the atoms, as in an electride, count as an atom's unless the density has a maximum there.", "The values leave out spin–orbit coupling.", "The remaining notes are on the crystal's structure and ground state.", "A real form can lie above another if it is made at high pressure or temperature. DFT can also misrank two forms, as r²SCAN puts rutile above anatase, and hcp Co above bcc.", "A partly filled 5f shell has several states in r²SCAN, and a calculation can end in one that is up to 0.1 eV per atom above the lowest, with another gap and another ranking of the magnetic orders. In our tests, r²SCAN's volumes for metals with moments on uranium ran from 4% too small to 7% too large.", "DFT can miss strong correlation in the 5f bands of uranium, so the real states at the Fermi level may be quite different.", "r²SCAN can give a metal moments that are too large, or that the real one lacks, and can choose the wrong order."], "caution": "The crystal's structure or ground state is in some doubt; see the notes after the results.", "values": {"mean_charges_e": {"U": 1.41, "Os": -0.7}, "mean_basin_volumes_Å3": {"U": 18.2, "Os": 17.5}}, "structure": {"origin_choice": 2, "cell": {"a": 7.522}, "sites": [["U", "8a", 0.125, 0.125, 0.125], ["Os", "16d", 0.5, 0.5, 0.5]], "relaxed_in": "r²SCAN", "starting_structure": "a measured one from the Crystallography Open Database"}, "ground_state": {"method": "r²SCAN", "program": "our DFT code", "energy_above_hull_meV_per_atom": 42, "magnetic_order": "ferromagnetic"}, "notes_on_the_results": {"notes": ["The remaining notes are on the crystal's structure and ground state.", "Another structure of this formula, one from the Materials Project in space group P6_3/mmc, lies 15 meV per atom below the crystal.", "The ground state's moments on uranium are the spins alone, without the orbital moments that spin–orbit coupling brings. The real moments on uranium, and their order, may be quite different, and in many such metals they vanish."]}, "run_times": {"this_property": ["Our DFT code, r²SCAN single point with Bader charges (6 atoms, 1,024 k-points, spin-polarised): 46 s on 4 vCPUs (AMD EPYC)."]}}